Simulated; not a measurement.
{"formula": "SrCaPd5Ge2", "space_group": "P4/mmm", "property": "electric field gradients and quadrupole couplings", "method": {"name": "r²SCAN", "program": "our DFT code", "known_error": "In our tests on 74 crystals, 83 quadrupole couplings of various elements lay typically 10% from the measured ones, and within 25% four times in five, though small ones can be far off."}, "notes": ["The gradients are for atoms at rest. Vzz is the tensor's principal value of largest size. A coupling is the size of eQVzz/h, for the isotope's tabulated quadrupole moment Q (Stone, IAEA, INDC(NDS)-0833, 2021). A site's number counts its element's sites in the structure's order."], "caution": "Some of these results are doubtful; see the notes after them.", "structure": {"cell": {"a": 4.309, "c": 9.089}, "sites": [["Sr", "1a", 0, 0, 0], ["Ca", "1b", 0, 0, 0.5], ["Pd", "1c", 0.5, 0.5, 0], ["Pd", "4i", 0, 0.5, 0.2341], ["Ge", "2h", 0.5, 0.5, 0.3603]], "relaxed_in": "r²SCAN", "starting_structure": "a calculated one from the Alexandria database"}, "values": {"sites": {"Sr": {"Vzz_1e21_V_per_m2": -0.61, "asymmetry": 0.0, "isotope": "87Sr", "quadrupole_coupling_size_MHz": 4.48, "highest_NQR_line_MHz": 0.746}, "Ca": {"Vzz_1e21_V_per_m2": -2.08, "asymmetry": 0.0, "Vzz_axis": "along c", "isotope": "43Ca", "quadrupole_coupling_size_MHz": 2.06, "highest_NQR_line_MHz": 0.44}, "Pd1": {"Vzz_1e21_V_per_m2": -7.67, "asymmetry": 0.0, "isotope": "105Pd", "quadrupole_coupling_size_MHz": 122, "highest_NQR_line_MHz": 36.7}, "Pd2": {"Vzz_1e21_V_per_m2": 3.45, "asymmetry": 0.78, "isotope": "105Pd", "quadrupole_coupling_size_MHz": 55.1, "highest_NQR_line_MHz": 15.1}, "Ge": {"Vzz_1e21_V_per_m2": 4.61, "asymmetry": 0.0, "isotope": "73Ge", "quadrupole_coupling_size_MHz": 21.8, "highest_NQR_line_MHz": 3.64}}}, "ground_state": {"method": "r²SCAN", "program": "our DFT code", "energy_above_hull_meV_per_atom": 90, "magnetic_order": "none"}, "notes_on_the_results": {"notes": ["The gradient at Pd1 and Pd2 is what is left of large parts that cancel. In our repeats of gradients over 0.3 × 10²¹ V/m² that passed our other checks, our DFT code's and VASP's sizes differed by over a quarter at 3 of 36 sites of Pd and 12 of 55 of Pt.", "At Sr, Pd1, Pd2 and Ge, a coarser mesh of k-points may change the gradient by up to a quarter, or by 0.04 × 10²¹ V/m² where it is small."]}, "run_times": {"this_property": ["Our DFT code, r²SCAN single point with electric field gradients (9 atoms, 2,352 k-points): 16 s on 16 vCPUs (AMD EPYC).", "Our DFT code, r²SCAN single point with electric field gradients (9 atoms, 1,152 k-points): 29 s on 4 vCPUs (AMD EPYC).", "Together these used 6.2 vCPU-minutes."]}}